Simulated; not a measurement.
{"title": "Electromigration barriers: the Al adatom on Al3Li(110)", "crystal": {"formula": "Al3Li", "structure": "L12", "space group": "Pm-3m (221)", "r²SCAN conventional cell's edges in Å, and its angles": [4.001, 4.001, 4.001, 90.0, 90.0, 90.0]}, "face": "A bare cut whose top atoms have shifted to the lowest form that was found within its own cell, 0.07 J/m² under the relaxed ideal cut in r²SCAN. The learned potentials PET-MAD and PET-OMat proposed such forms, and DFT relaxed their lowest few. Such a form can have a whole layer shifted, or two atoms exchanged. There was no search for a wider reconstruction or for segregation. It has Al and Li outermost. The face was chosen before that search, among relaxed ideal cuts. Of this plane's 2 cuts this was the lowest in r²SCAN, at the exact composition. Those cuts are all between whole layers. A face with only part of its top layer wasn't among them, and can be lower.", "method": "Plane-wave PAW DFT, in a periodic slab of 84 atoms, 8.7 Å thick, with its lowest layers held, about 15 Å of vacuum and a dipole correction, at the perfect crystal's lattice at 0 K, with no spin–orbit coupling or zero-point energy. The learned potential PET-MAD proposed the starting structures, and gives none of the values. Structures and vibrations are r²SCAN's, without spin, with 0.25 eV of Gaussian smearing and k-points about 0.26 Å⁻¹ apart. Energies are single points on an interpolated mesh that is twice as fine, extrapolated from 0.15 eV of smearing to none, each with a search for lower electronic and magnetic states at 0.28 Å⁻¹. PBEsol and RPBE take those structures, scaled to their own volumes of the crystal. The smooth cutoff's middle is 360 eV in r²SCAN and 360 eV in the others. The vibrations of form 2, form 3, the saddle of hop 3, the saddle of hop 5 and the saddle of hop 7 were run separately, in 10 minutes on an H100, and aren't among its listed runs.", "lab_check": "This method missed its lab check. The main method differed from 11 measured barriers of a metal's own adatom, on faces of Al, Cu, Ir, Rh and W, by 22% on average (9 too high), and gave no value for 1 more. Our limit for passing is 20%. Vacancies, formation energies and compounds' faces are unchecked.", "our_tests": "In r²SCAN, on pure metals, larger slabs moved 47 defects' easiest barriers on average by 5% of their mean size (0.29 eV at most, and 8 by over 10%), their formation energies by 10% (0.22 eV, and 22), and 39 activation energies by 4% (0.28 eV, and 7). Denser k-points moved barriers and activation energies by under 1% on average, and δD's prefactor by up to twofold. Compounds' faces weren't tested so. A search can miss a lower form or route. ", "about": "As this defect travels it carries 1 Al atom with it. A migration barrier is the highest saddle of the lowest route found on which the defect advances without end, over the lowest form that has the same atoms, which needn't lie on that route. How much it carries depends on its number too, so the activation energy adds its formation energy, with atoms taken from or given to the bulk. That is an effective energy at 300 °C, with the chemical potentials that the bulk's single defects set at the exact composition. δD is its number per area in equilibrium, with its vibrations' entropy, times its diffusion coefficient and an atom's volume, on a terrace with no steps or thermal expansion. Neither δD nor the activation energy is given where it forms for under 0.15 eV in this slab, since a face with so cheap a defect wouldn't stay in this form. Rates are from classical harmonic transition-state theory, with the forms in equilibrium with each other, and are poor for barriers under about 0.15 eV. All methods use r²SCAN's vibrations of all the free atoms, in which any mode under 1.0 THz counts as that, but for a saddle's unstable one. Diffusion is that of a walk on the listed hops. A hop with no prefactor of its own takes that of r²SCAN's limiting one, and a form with no vibrations of its own takes the entropy of r²SCAN's lowest. The walk's count of parallel paths can be threefold off. The temperatures stand for a working chip, an accelerated test and the hottest step in making its wiring, at zero pressure. The current's force isn't calculated here. Lengths are in Å, volumes in Å³, charges in e and moments in μB. Bader charges are rough, and are left out where the program found their basins unstable. In r²SCAN the Al adatom on (110) rests at 0 K as Al on Li's site and Li adatom, which is 0.10 eV lower, and its barrier counts from there.", "search": {"about": "The potential tried the extra atom's hops, alone and in exchange with a neighbour. The defect could have at most two further misplaced atoms or empty sites, within about 5 Å, and no deeper than 1.6 Å. That width left out its displaced neighbours. A second search, from another seed, went on from the first. It sought no saddle over 7 eV. r²SCAN screened the likely hops by single points, and refined the lowest routes by climbing-image elastic bands.", "on the potential": {"forms": 4, "elastic bands": 47}, "in r²SCAN": {"single points": 15, "relaxations": 5, "elastic bands": 8}}, "supercell": [[12.0029, 0.0, 0.0], [0.0, 11.3165, 0.0], [0.0, 0.0, 23.0]], "top layers of the clean face, in r²SCAN": {"Li": {"mean Bader charge": 0.87}, "Al": {"mean Bader charge": -0.4}}, "forms, with energies over each method's lowest": [{"form": 1, "energy, eV": {"r²SCAN": 0.0, "PBEsol": 0.0, "RPBE": 0.0}, "in r²SCAN": {"parts": [{"part": "Al on Li's site", "site's depth under the top": 0.0, "neighbours": {"Al": "1 at 2.75, 2 at 2.76, 1 at 2.80, 2 at 2.83", "Li": "1 at 2.82, 1 at 3.35"}, "Bader charge": -0.21}, {"part": "Li adatom", "height over the top": 1.07, "straight beneath": "no atom", "neighbours": {"Al": "1 at 2.62, 1 at 2.66, 1 at 2.92, 1 at 3.24, 1 at 3.35", "Li": "1 at 3.36"}, "Bader charge": 0.87}], "the parts' distances from each other, from an antisite's lattice site": [3.25], "structure": {"elements, in order": "Li12Al24Li12Al37", "positions": [[0.0, 2.8291, 6.5], [0.0, 0.0, 9.3291], [0.0, 8.4873, 6.5], [0.0, 5.6582, 9.3291], [4.001, 2.8291, 6.5], [4.001, 0.0, 9.3291], [4.001, 8.4873, 6.5], [4.001, 5.6582, 9.3291], [8.0019, 2.8291, 6.5], [8.0019, 0.0, 9.3291], [8.0019, 8.4873, 6.5], [8.0019, 5.6582, 9.3291], [0.0, 0.0, 6.5], [2.0005, 4.2437, 7.9146], [2.0005, 1.4146, 7.9146], [0.0, 2.8291, 9.3291], [0.0, 5.6582, 6.5], [2.0005, 9.9019, 7.9146], [2.0005, 7.0728, 7.9146], [0.0, 8.4873, 9.3291], [4.001, 0.0, 6.5], [6.0015, 4.2437, 7.9146], [6.0015, 1.4146, 7.9146], [4.001, 2.8291, 9.3291], [4.001, 5.6582, 6.5], [6.0015, 9.9019, 7.9146], [6.0015, 7.0728, 7.9146], [4.001, 8.4873, 9.3291], [8.0019, 0.0, 6.5], [10.0024, 4.2437, 7.9146], [10.0024, 1.4146, 7.9146], [8.0019, 2.8291, 9.3291], [8.0019, 5.6582, 6.5], [10.0024, 9.9019, 7.9146], [10.0024, 7.0728, 7.9146], [8.0019, 8.4873, 9.3291], [0.0084, 2.8318, 12.0868], [0.0084, 8.4825, 12.1559], [-0.0277, 8.4934, 15.2371], [4.0146, 2.8288, 12.1236], [4.0602, 2.8274, 15.1948], [4.0021, 8.4798, 12.1323], [4.0248, 8.4806, 15.225], [7.9929, 2.819, 12.1043], [7.9877, 2.8245, 15.2509], [7.988, 8.5004, 12.0997], [7.9908, 8.4979, 15.2285], [1.9564, 5.191, 16.3281], [2.0072, 1.4236, 10.7363], [2.0064, 4.2365, 10.7474], [0.0003, 0.0005, 12.147], [2.0288, 4.2109, 13.5792], [0.0052, 0.1049, 14.9141], [2.0387, 1.4522, 13.5535], [2.0022, 7.0879, 10.7643], [1.9989, 9.8791, 10.7566], [-0.0015, 5.6612, 12.1407], [1.9907, 9.9025, 13.6266], [-0.1771, 5.6036, 14.87], [1.985, 7.0348, 13.6695], [5.9987, 1.4265, 10.7328], [5.9992, 4.2378, 10.7354], [4.0115, -0.0188, 12.1173], [6.0421, 4.2155, 13.5632], [4.0141, 0.0064, 14.8631], [6.0114, 1.4191, 13.5766], [5.9957, 7.0844, 10.7417], [5.9958, 9.8803, 10.7343], [4.0051, 5.6691, 12.1278], [6.0086, 9.8887, 13.5868], [4.1219, 5.6388, 14.8549], [6.0322, 7.1035, 13.5829], [10.0021, 1.4273, 10.736], [10.0005, 4.24, 10.7386], [7.9923, -0.0126, 12.1158], [9.9421, 4.1846, 13.5446], [7.9886, 0.0103, 14.8717], [9.967, 1.4471, 13.5586], [10.0024, 7.0905, 10.7465], [10.0094, 9.8838, 10.7519], [7.988, 5.6753, 12.1102], [10.0015, 9.9237, 13.6107], [8.0008, 5.6504, 14.8749], [9.9562, 7.1046, 13.5727], [0.0212, 2.8509, 14.907]]}}}, {"form": 2, "energy, eV": {"r²SCAN": 0.1, "PBEsol": 0.2, "RPBE": 0.09}, "in r²SCAN": {"parts": [{"part": "Al adatom", "height over the top": 0.83, "straight beneath": "no atom", "neighbours": {"Al": "2 at 2.55, 2 at 2.84"}}], "its vibrations' entropy over form 1's, in k": 1.4, "its share of these defects at 300 °C": 0.1}}, {"form": 3, "energy, eV": {"r²SCAN": 0.11, "PBEsol": 0.17, "RPBE": 0.06}, "in r²SCAN": {"parts": [{"part": "Al adatom", "height over the top": 0.29, "straight beneath": "no atom", "neighbours": {"Al": "2 at 2.65, 2 at 2.72", "Li": "2 at 3.02"}}], "dumbbell": "Al and Al share Al's site, 2.71 Å apart.", "other atoms far off any site, with that distance": [["Al", 1.51]], "its vibrations' entropy over form 1's, in k": 0.4, "its share of these defects at 300 °C": 0.03}}, {"form": 4, "energy, eV": {"r²SCAN": 0.42, "PBEsol": 0.4, "RPBE": 0.37}, "in r²SCAN": {"parts": [{"part": "Al adatom", "height over the top": 0.29, "straight beneath": "no atom", "neighbours": {"Al": "2 at 2.66, 2 at 2.86", "Li": "1 at 2.68, 1 at 2.84"}}], "dumbbell": "Al and Li share Li's site, 2.68 Å apart.", "other atoms far off any site, with that distance": [["Li", 1.54]]}}, {"form": 5, "energy, eV": {"r²SCAN": 0.47}, "in r²SCAN": {"parts": [{"part": "Al adatom", "height over the top": 0.6, "straight beneath": "no atom", "neighbours": {"Al": "1 at 2.60, 2 at 2.81, 1 at 2.96", "Li": "2 at 2.70"}}]}}], "hops, with energies likewise": [{"hop": 1, "from form": 2, "to form": 3, "moves": ["Al goes 1.35 Å, from Al's site to off the sites"], "saddle, eV": {"r²SCAN": 0.19, "PBEsol": 0.24, "RPBE": 0.14}, "r²SCAN Vineyard prefactor from form 1, THz": 4.9}, {"hop": 2, "from form": 1, "to form": 1, "moves": ["Li goes 4.72 Å"], "saddle, eV": {"r²SCAN": 0.33, "PBEsol": 0.29, "RPBE": 0.3}}, {"hop": 3, "from form": 2, "to form": 5, "moves": ["Al goes 2.0 Å"], "saddle, eV": {"r²SCAN": 0.48, "PBEsol": 0.51, "RPBE": 0.4}, "r²SCAN Vineyard prefactor from form 1, THz": 6.4}, {"hop": 4, "from form": 2, "to form": 1, "moves": ["Al goes 3.66 Å, from off the sites to Li's site", "Li goes 3.26 Å, from Li's site to off the sites"], "saddle, eV": {"r²SCAN": 0.5, "PBEsol": 0.5, "RPBE": 0.44}, "r²SCAN Vineyard prefactor from form 1, THz": 7.8, "note": "To within 0.15 Å, its saddle is also that of hops 5 and 6, and they share its rate in the diffusion."}, {"hop": 5, "from form": 5, "to form": 4, "moves": ["Al goes 1.17 Å", "Li goes 0.99 Å, from Li's site to off the sites"], "saddle, eV": {"r²SCAN": 0.5, "PBEsol": 0.5, "RPBE": 0.44}, "r²SCAN Vineyard prefactor from form 1, THz": 7.8, "note": "To within 0.15 Å, its saddle is also that of hops 4 and 6, and they share its rate in the diffusion."}, {"hop": 6, "from form": 2, "to form": 4, "moves": ["Al goes 2.97 Å", "Li goes 1.59 Å, from Li's site to off the sites"], "saddle, eV": {"r²SCAN": 0.5, "PBEsol": 0.5, "RPBE": 0.44}, "r²SCAN Vineyard prefactor from form 1, THz": 7.8, "note": "To within 0.15 Å, its saddle is also that of hops 4 and 5, and they share its rate in the diffusion."}, {"hop": 7, "from form": 2, "to form": 1, "moves": ["Al goes 3.66 Å, from off the sites to Li's site", "Li goes 3.22 Å, from Li's site to off the sites"], "saddle, eV": {"r²SCAN": 0.6, "PBEsol": 0.71, "RPBE": 0.55}, "r²SCAN Vineyard prefactor from form 1, THz": 3.9}], "directions": {"along [001]": {"the hops in one period of r²SCAN's route, each in some orientation and sense": [1, 1], "limiting hop": {"r²SCAN": 1, "PBEsol": 1, "RPBE": 1}, "migration barrier, eV": {"r²SCAN": 0.19, "PBEsol": 0.24, "RPBE": 0.14, "spread": "0.10 eV, or 55% of their mean size"}, "form 1 isn't on this route, whose barrier from its own lowest form is, in eV": {"r²SCAN": 0.09, "PBEsol": 0.07, "RPBE": 0.07}, "each method's limiting saddle over the plain Al adatom on (110), eV": {"r²SCAN": 0.09, "PBEsol": 0.04, "RPBE": 0.04}, "activation energy, with its formation, eV": {"r²SCAN": 0.68, "PBEsol": 0.63, "RPBE": 0.55, "spread": "0.13 eV, or 21% of their mean size"}, "rates": {"r²SCAN unstable mode, i THz": 2.2, "r²SCAN Vineyard prefactor from form 1, in the fixed cell, THz": 4.9, "log10 of the passages over one such saddle each way, per second, over the number of defects in the lowest form": {"100 °C": {"r²SCAN": 10.1, "PBEsol": 9.5, "RPBE": 10.9, "spread": 1.4}, "300 °C": {"r²SCAN": 11.0, "PBEsol": 10.6, "RPBE": 11.5, "spread": 0.9}, "400 °C": {"r²SCAN": 11.3, "PBEsol": 10.9, "RPBE": 11.7, "spread": 0.8}}}, "log10 of the defect's own diffusion coefficient at 300 °C, in cm²/s": {"r²SCAN": -4.8, "PBEsol": -5.1, "RPBE": -4.3}, "log10 of δD, in cm³/s": {"100 °C": {"r²SCAN": -19.2, "PBEsol": -18.5, "RPBE": -17.4, "spread": 1.8}, "300 °C": {"r²SCAN": -16.0, "PBEsol": -15.5, "RPBE": -14.8, "spread": 1.2}, "400 °C": {"r²SCAN": -15.1, "PBEsol": -14.7, "RPBE": -14.1, "spread": 1.0}}, "limiting saddle, in r²SCAN": {"moving atoms": [{"element": "Al", "off the straight line": 0.0, "neighbours": {"Al": "2 at 2.61, 1 at 2.62, 1 at 2.99, 1 at 3.13", "Li": "2 at 2.88"}, "Bader charge": -0.37}], "structure": {"elements, in order": "Li12Al24Li12Al37", "positions": [[0.0, 2.8291, 6.5], [0.0, 0.0, 9.3291], [0.0, 8.4873, 6.5], [0.0, 5.6582, 9.3291], [4.001, 2.8291, 6.5], [4.001, 0.0, 9.3291], [4.001, 8.4873, 6.5], [4.001, 5.6582, 9.3291], [8.0019, 2.8291, 6.5], [8.0019, 0.0, 9.3291], [8.0019, 8.4873, 6.5], [8.0019, 5.6582, 9.3291], [0.0, 0.0, 6.5], [2.0005, 4.2437, 7.9146], [2.0005, 1.4146, 7.9146], [0.0, 2.8291, 9.3291], [0.0, 5.6582, 6.5], [2.0005, 9.9019, 7.9146], [2.0005, 7.0728, 7.9146], [0.0, 8.4873, 9.3291], [4.001, 0.0, 6.5], [6.0015, 4.2437, 7.9146], [6.0015, 1.4146, 7.9146], [4.001, 2.8291, 9.3291], [4.001, 5.6582, 6.5], [6.0015, 9.9019, 7.9146], [6.0015, 7.0728, 7.9146], [4.001, 8.4873, 9.3291], [8.0019, 0.0, 6.5], [10.0024, 4.2437, 7.9146], [10.0024, 1.4146, 7.9146], [8.0019, 2.8291, 9.3291], [8.0019, 5.6582, 6.5], [10.0024, 9.9019, 7.9146], [10.0024, 7.0728, 7.9146], [8.0019, 8.4873, 9.3291], [0.0034, 2.828, 12.1176], [0.0584, 2.9038, 15.2206], [0.0034, 8.4884, 12.1179], [0.0583, 8.4128, 15.2205], [4.0207, 2.8463, 12.1316], [3.9087, 2.8531, 15.2748], [4.0205, 8.4701, 12.132], [3.9092, 8.4635, 15.2741], [7.9775, 2.8194, 12.1015], [8.0367, 2.8104, 15.2547], [7.9774, 8.4973, 12.1013], [8.0366, 8.5065, 15.2547], [2.0066, 1.4405, 10.73], [1.9904, 4.2504, 10.7615], [0.0012, 0.0, 12.1033], [2.0152, 4.2298, 13.5536], [0.0225, 0.0001, 14.8461], [2.0085, 1.4345, 13.5599], [1.9903, 7.066, 10.7615], [2.0066, 9.8759, 10.7301], [-0.047, 5.6582, 12.2751], [2.0084, 9.8819, 13.56], [-0.7693, 5.6585, 15.1765], [2.0151, 7.0864, 13.554], [5.995, 1.4369, 10.7321], [6.0085, 4.2446, 10.7338], [4.0088, 0.0, 12.1151], [6.0498, 4.221, 13.6364], [3.9864, 0.0, 14.8539], [6.006, 1.425, 13.5938], [6.0085, 7.0719, 10.7338], [5.9949, 9.8796, 10.7321], [4.0428, 5.6581, 12.114], [6.0061, 9.8918, 13.5939], [4.1492, 5.6584, 14.8676], [6.05, 7.0956, 13.6364], [10.0029, 1.4379, 10.7309], [10.0055, 4.2448, 10.7217], [7.9941, 0.0001, 12.1141], [9.9408, 4.1283, 13.5054], [7.9987, 0.0002, 14.8663], [9.993, 1.4036, 13.5683], [10.0054, 7.0718, 10.7217], [10.0028, 9.8786, 10.731], [7.9938, 5.6583, 12.1223], [9.9929, 9.9132, 13.5683], [8.115, 5.6582, 14.9002], [9.9406, 7.1885, 13.5054], [1.7625, 5.6577, 15.8544]]}}}, "across [001]": {"the hops in one period of r²SCAN's route, each in some orientation and sense": [6, 6], "limiting hop": {"r²SCAN": 6, "PBEsol": 4, "RPBE": 4}, "migration barrier, eV": {"r²SCAN": 0.5, "PBEsol": 0.5, "RPBE": 0.44, "spread": "0.06 eV, or 13% of their mean size"}, "form 1 isn't on this route, whose barrier from its own lowest form is, in eV": {"PBEsol": 0.3, "RPBE": 0.34}, "activation energy, with its formation, eV": {"r²SCAN": 0.99, "PBEsol": 0.89, "RPBE": 0.85, "spread": "0.14 eV, or 15% of their mean size"}, "rates": {"r²SCAN unstable mode, i THz": 2.2, "r²SCAN Vineyard prefactor from form 1, in the fixed cell, THz": 7.8, "prefactor in a method with another limiting hop or lowest form, from r²SCAN's vibrations of those, as used, THz": {"PBEsol": 7.8, "RPBE": 7.8}, "log10 of the passages over one such saddle each way, per second, over the number of defects in the lowest form": {"100 °C": {"r²SCAN": 6.2, "PBEsol": 6.2, "RPBE": 7.0, "spread": 0.8}, "300 °C": {"r²SCAN": 8.5, "PBEsol": 8.5, "RPBE": 9.0, "spread": 0.5}, "400 °C": {"r²SCAN": 9.2, "PBEsol": 9.2, "RPBE": 9.6, "spread": 0.4}}}, "log10 of the defect's own diffusion coefficient at 300 °C, in cm²/s": {"r²SCAN": -6.6, "PBEsol": -6.6, "RPBE": -6.2}, "log10 of δD, in cm³/s": {"100 °C": {"r²SCAN": -22.5, "PBEsol": -21.2, "RPBE": -20.7, "spread": 1.8}, "300 °C": {"r²SCAN": -17.9, "PBEsol": -17.0, "RPBE": -16.7, "spread": 1.2}, "400 °C": {"r²SCAN": -16.6, "PBEsol": -15.9, "RPBE": -15.6, "spread": 1.0}}, "limiting saddle, in r²SCAN": {"moving atoms": [{"element": "Al", "off the straight line": 0.34, "neighbours": {"Al": "1 at 2.61, 1 at 2.76, 1 at 2.86, 1 at 3.31", "Li": "2 at 2.73"}, "Bader charge": -0.2}, {"element": "Li", "off the straight line": 0.07, "neighbours": {"Al": "1 at 2.73, 1 at 2.81, 1 at 2.84, 1 at 2.93, 1 at 2.96", "Li": "1 at 3.17"}, "Bader charge": 0.87}], "structure": {"elements, in order": "Li12Al24Li12Al37", "positions": [[0.0, 2.8291, 6.5], [0.0, 0.0, 9.3291], [0.0, 8.4873, 6.5], [0.0, 5.6582, 9.3291], [4.001, 2.8291, 6.5], [4.001, 0.0, 9.3291], [4.001, 8.4873, 6.5], [4.001, 5.6582, 9.3291], [8.0019, 2.8291, 6.5], [8.0019, 0.0, 9.3291], [8.0019, 8.4873, 6.5], [8.0019, 5.6582, 9.3291], [0.0, 0.0, 6.5], [2.0005, 4.2437, 7.9146], [2.0005, 1.4146, 7.9146], [0.0, 2.8291, 9.3291], [0.0, 5.6582, 6.5], [2.0005, 9.9019, 7.9146], [2.0005, 7.0728, 7.9146], [0.0, 8.4873, 9.3291], [4.001, 0.0, 6.5], [6.0015, 4.2437, 7.9146], [6.0015, 1.4146, 7.9146], [4.001, 2.8291, 9.3291], [4.001, 5.6582, 6.5], [6.0015, 9.9019, 7.9146], [6.0015, 7.0728, 7.9146], [4.001, 8.4873, 9.3291], [8.0019, 0.0, 6.5], [10.0024, 4.2437, 7.9146], [10.0024, 1.4146, 7.9146], [8.0019, 2.8291, 9.3291], [8.0019, 5.6582, 6.5], [10.0024, 9.9019, 7.9146], [10.0024, 7.0728, 7.9146], [8.0019, 8.4873, 9.3291], [0.0015, 2.82, 12.1335], [-0.0043, 2.8499, 15.2514], [-0.0214, 8.4863, 12.2047], [-1.009, 8.5308, 15.7813], [3.9968, 2.8191, 12.1372], [3.9904, 2.8832, 15.2427], [4.0489, 8.4871, 12.098], [4.3746, 8.5692, 15.4426], [8.0045, 2.844, 12.127], [8.0146, 2.8515, 15.23], [7.9831, 8.4889, 12.1023], [7.8923, 8.5038, 15.1454], [1.9936, 1.4249, 10.7587], [1.9995, 4.2091, 10.7559], [-0.0016, -0.0103, 12.1533], [1.9707, 4.25, 13.6321], [-0.0029, -0.1804, 14.9046], [1.9693, 1.392, 13.6477], [1.9975, 7.0764, 10.6836], [2.0004, 9.8835, 10.7531], [-0.0233, 5.6435, 12.1224], [2.0778, 9.8705, 13.5872], [0.07, 5.933, 14.8677], [2.0522, 7.0513, 13.3403], [6.0017, 1.4402, 10.7349], [6.0041, 4.2236, 10.7331], [4.0074, 0.0102, 12.1317], [5.9867, 4.2562, 13.6156], [4.0497, 0.0316, 14.8824], [6.0142, 1.4634, 13.5866], [6.0045, 7.0785, 10.7376], [6.0056, 9.8955, 10.734], [4.0258, 5.6218, 12.1304], [6.0132, 9.9322, 13.5684], [3.9036, 5.8012, 14.9093], [5.9966, 7.0712, 13.5913], [10.0081, 1.4365, 10.7507], [10.0019, 4.2281, 10.7497], [8.0061, 0.0235, 12.1267], [10.0319, 4.2662, 13.6304], [7.9994, 0.0298, 14.8898], [10.0233, 1.4323, 13.6098], [9.9988, 7.0923, 10.7357], [10.0016, 9.8826, 10.7384], [7.9985, 5.6469, 12.1326], [9.9395, 9.9122, 13.5716], [7.9953, 5.6601, 14.8991], [9.9343, 7.0868, 13.5734], [1.6953, 8.1352, 15.6929]]}}}}, "for reference, copper's adatom on (111), calculated alike": {"migration barrier, eV": {"r²SCAN": 0.05, "PBEsol": 0.05, "RPBE": 0.05}, "activation energy, with its formation, eV": {"r²SCAN": 0.94, "PBEsol": 0.99, "RPBE": 0.75}}, "doubts": ["Some of these results are doubtful; see the notes after them."], "notes_on_the_results": {"doubts": ["In r²SCAN the Al vacancy on (110) forms for under 0.15 eV, so in equilibrium this face wouldn't stay in this form.", "In r²SCAN the Li adatom on (110) forms for under 0.15 eV, so in equilibrium this face wouldn't stay in this form."]}, "run_times": ["r²SCAN relaxation of the crystal, and its stresses in each functional, in the DFT code (4 atoms): 23 s on 16 vCPUs (AMD EPYC).", "r²SCAN relaxation of the clean face in the DFT code (14 atoms): 7 s on 16 vCPUs (AMD EPYC).", "r²SCAN relaxation, 6 runs (84 to 85 atoms): 7 to 14 s each on one H100.", "r²SCAN single point, with a search for lower electronic states, in the DFT code, 13 runs (84 to 85 atoms): 13 to 24 s each on one H100.", "PBEsol single point, with a search for lower electronic states, in the DFT code, 13 runs (84 to 85 atoms): 11 to 21 s each on one H100.", "RPBE single point, with a search for lower electronic states, in the DFT code, 13 runs (84 to 85 atoms): 11 to 18 s each on one H100.", "r²SCAN vibrations in the DFT code (84 atoms): 19 s on one H100.", "search for forms and paths on a learned potential, 2 runs (85 atoms): 482 to 504 s each on 16 vCPUs (AMD EPYC, Intel Xeon).", "r²SCAN single points on proposed structures in the DFT code, 3 runs (85 atoms): 9 to 11 s each on one H100.", "r²SCAN climbing-image elastic band in the DFT code, 8 runs (85 atoms): 12 to 27 s each on one H100.", "r²SCAN vibrations, for some of the atoms, in the DFT code, 14 runs (85 atoms): 39 to 51 s each on one H100."]}